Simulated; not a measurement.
{"formula": "CsK2LiCl4", "space_group": "Cmcm", "property": "relaxed structure and formation energy", "method": {"name": "r²SCAN+rVV10", "program": "dft"}, "notes": ["A learned potential took the relaxation's first steps, and DFT finished it. No distortion of lower symmetry was looked for, except any that an order of spins or orbitals brings, so the crystal may be unstable against one.", "The hull is built from a list of measured and predicted phases of these elements, in the same method. Most of those were relaxed by a learned potential and then loosely by DFT, which in a few left the potential's cell as it was.", "A label such as Cl1 counts that element's sites, in the structure's order.", "The formation energy is relative to bcc Cs, bcc K, bcc Li and Cl₂ molecules.", "Our list of phases has no other structure of this formula, so none was compared.", "The gap of a halide in r²SCAN+rVV10 is typically 25 to 35% too narrow, by our tests."], "values": {"formation_energy_eV_per_atom": -2.245, "energy_above_hull_meV_per_atom": 17, "cohesive_energy_eV_per_atom": 3.43, "band_gap_eV": 5.7, "gap_is_direct": true, "least_direct_gap_eV": 5.7, "density_g_per_cm3": 2.47, "volume_Å3_per_atom": 30.25, "magnetic_order": "none", "dimensions_of_bonding": 3, "is_polar": false, "nearest_neighbours_Å": {"Li–Cl": 2.32, "K–Cl": 3.03, "Cs–Cl": 3.51}, "neighbours": {"Cs": "8 Cl (4 at 3.51, 2 at 3.54 and 2 at 4.04 Å) and 3 Li (1 at 4.03 and 2 at 4.07 Å) [1 more Cl at 4.67 Å]", "K": "6 Cl at 3.03 to 3.12 Å [KCl₆ octahedron, angles 77 to 98°]", "Li": "4 Cl (2 at 2.32 and 2 at 2.48 Å) [LiCl₄ tetrahedron, angles 106 to 121°]", "Cl1": "4 K at 3.03 Å and 2 Cs at 4.04 Å", "Cl2": "2 Li at 2.48 Å (121° apart), 2 K at 3.10 Å and 2 Cs at 3.54 Å", "Cl3": "1 Li at 2.32 Å, 3 K (1 at 3.04 and 2 at 3.12 Å) and 2 Cs at 3.51 Å"}, "shortest_distances_of_other_pairs_Å": {"K–Li": 3.76}, "lowest_mixture_of_other_formulas": [{"formula": "KCl", "space_group": "Fm-3m", "share_of_atoms": 0.5, "formation_energy_eV_per_atom": -2.288, "structure_is_from": "the Materials Project"}, {"formula": "Cs3Li2Cl5", "space_group": "Imm2", "share_of_atoms": 0.417, "formation_energy_eV_per_atom": -2.257, "structure_is_from": "the Materials Project"}, {"formula": "LiCl", "space_group": "Fm-3m", "share_of_atoms": 0.083, "formation_energy_eV_per_atom": -2.126, "structure_is_from": "the Materials Project"}], "energy_above_that_mixture_meV_per_atom": 17}, "structure": {"cell": {"a": 4.317, "b": 14.953, "c": 14.996}, "sites": [["Cs", "4c", 0, 0.1001, 0.25], ["K", "8f", 0, 0.366, 0.0482], ["Li", "4c", 0, 0.8305, 0.25], ["Cl", "4a", 0, 0, 0], ["Cl", "4c", 0, 0.4123, 0.25], ["Cl", "8f", 0, 0.2626, 0.6264]], "relaxed_in": "r²SCAN+rVV10", "before_relaxation": {"source": "a calculated one from the Alexandria database", "space_group": "Cmcm", "cell": {"a": 4.425, "b": 15.181, "c": 15.464}, "sites": [["Cs", "4c", 0, 0.1032, 0.25], ["K", "8f", 0, 0.3646, 0.0492], ["Li", "4c", 0, 0.8292, 0.25], ["Cl", "4a", 0, 0, 0], ["Cl", "4c", 0, 0.4125, 0.25], ["Cl", "8f", 0, 0.2625, 0.6269]]}}, "notes_on_the_results": {"notes": ["Through its 4 Cl, Li shares corners with 2 Li (Li–Cl–Li 121°). That count leaves out Cs and K.", "No moments survive from a start with parallel spins.", "The band gap is direct, at Γ."], "on_the_method": {"known_error": "On compounds with a large volume per atom in our tests, it missed measured formation enthalpies by 0.06 eV per atom and volumes by 1.7% on average. Its competing phases and elements may have used any of our builds. Put on one zero, their energies agreed within 0.13 meV per atom in nine of ten, but about one magnetic run in fifty ended in another state."}}, "run_times": {"relaxation_and_ground_state": ["The learned potential PET-MAD, first guess at the structure, which DFT may not use (16 atoms): 13 s on 4 vCPUs (AMD EPYC).", "r²SCAN+rVV10 single point (16 atoms, 24 k-points, spin-polarised): 29 s on 4 vCPUs (Intel Xeon).", "r²SCAN+rVV10 single point (16 atoms, 80 k-points): 18 s on 16 vCPUs (Intel Xeon).", "r²SCAN+rVV10 relaxation (16 atoms, 24 k-points, 5 steps): 11 s on 16 vCPUs (Intel Xeon).", "r²SCAN+rVV10 single point with band energies (16 atoms, 24 k-points, bands at 60 k-points): 17 s on 16 vCPUs (Intel Xeon).", "r²SCAN+rVV10 single point with band energies (16 atoms, 24 k-points, bands at 6 k-points): 26 s on 4 vCPUs (Intel Xeon).", "Together these used 17 vCPU-minutes."]}}